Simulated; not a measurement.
{"formula": "MoNi2Si2", "space_group": "P4/mbm", "property": "Bader charges", "method": {"name": "r²SCAN, with Bader's analysis of the density", "program": "our DFT code", "known_error": "In our tests on over 100 crystals, our DFT code's and VASP's mean charges of an element differed by 0.01 e in the median, and by about 0.3 e at most, in perchlorates, where our DFT code's match a calculation with all the electrons."}, "notes": ["A Bader charge is not an oxidation state: in a salt it's usually smaller, and in an alloy it also counts how the atoms share the space.", "Our own script averages the atoms' charges, and gives any maximum of the density on a bond between two like atoms of a non-metal or metalloid to those atoms.", "Electrons between the atoms, as in an electride, count as an atom's unless the density has a maximum there."], "values": {"mean_charges_e": {"Mo": 0.39, "Ni": -0.46, "Si": 0.26}, "mean_basin_volumes_Å3": {"Mo": 14.6, "Ni": 11.2, "Si": 11.1}}, "structure": {"cell": {"a": 6.733, "c": 2.611}, "sites": [["Mo", "2a", 0, 0, 0], ["Ni", "4h", 0.1432, 0.6432, 0.5], ["Si", "4g", 0.3505, 0.8505, 0]], "relaxed_in": "r²SCAN", "starting_structure": "a calculated one from the Alexandria database"}, "ground_state": {"method": "r²SCAN", "program": "our DFT code", "energy_above_hull_meV_per_atom": 86, "magnetic_order": "none"}, "run_times": {"this_property": ["Our DFT code, r²SCAN single point with Bader charges (10 atoms, 720 k-points): 34 s on 4 vCPUs (AMD EPYC)."]}}